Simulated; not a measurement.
{"formula": "SrAuIn4", "space_group": "Pmma", "property": "relaxed structure and formation energy", "method": {"name": "r²SCAN", "program": "dft", "known_error": "On alloys and other crystals with few anions or none in our tests, it missed measured formation enthalpies by 0.05 eV per atom and volumes by 1.5% on average. Its competing phases and elements may have used any of our builds. Put on one zero, their energies agreed within 0.13 meV per atom in nine of ten, but about one magnetic run in fifty ended in another state."}, "notes": ["A learned potential took the relaxation's first steps, and DFT finished it. No distortion of lower symmetry was looked for, except any that an order of spins or orbitals brings, so the crystal may be unstable against one.", "The values with spin–orbit coupling rest on a further run, with no atom moved. All the others leave it out.", "The hull is built from a list of measured and predicted phases of these elements, in the same method. Most of those were relaxed by a learned potential and then loosely by DFT, which in a few left the potential's cell as it was.", "In our tests the cohesive energies of 22 transition metals missed by 0.4 eV per atom on average, and a compound carries its elements' errors in proportion.", "The states at the Fermi level are averaged over about 0.1 eV.", "A label such as In1 counts that element's sites, in the structure's order.", "The formation energy is relative to fcc Sr (ferromagnetic in r²SCAN, unlike the real metal; the moments lower that metal by about 8 meV per Sr atom), fcc Au and tetragonal In."], "values": {"formation_energy_eV_per_atom": -0.39, "energy_above_hull_meV_per_atom": 91, "cohesive_energy_eV_per_atom": 2.86, "band_gap_eV": 0.0, "states_at_fermi_level_per_eV_per_atom": 0.42, "unenhanced_sommerfeld_coefficient_mJ_per_K2_per_mol_of_atoms": 0.98, "density_g_per_cm3": 7.83, "volume_Å3_per_atom": 26.29, "magnetic_order": "none", "formation_energy_with_spin_orbit_eV_per_atom": -0.396, "band_gap_with_spin_orbit_eV": 0.0, "states_at_fermi_level_with_spin_orbit_per_eV_per_atom": 0.41, "dimensions_of_bonding": 3, "is_polar": false, "nearest_neighbours_Å": {"Au–In": 2.85, "In–In": 3.12, "Sr–Au": 3.15}, "neighbours": {"Sr": "1 Au at 3.15 Å and 12 In at 3.46 to 3.80 Å", "Au": "8 In (4 at 2.85, 2 at 2.89 and 2 at 3.51 Å) and 1 Sr at 3.15 Å", "In1": "2 Au at 2.89 Å, 8 In (4 at 3.14 and 4 at 3.53 Å) and 2 Sr at 3.76 Å", "In2": "8 In (4 at 3.14, 2 at 3.24 and 2 at 3.56 Å), 2 Sr at 3.48 Å and 2 Au at 3.51 Å [distorted cuboctahedron]", "In3": "2 Au at 2.85 Å, 6 In at 3.12 to 3.56 Å and 4 Sr (2 at 3.46 and 2 at 3.80 Å)"}, "lowest_mixture_of_other_formulas": [{"formula": "Sr2AuIn7", "space_group": "P4mm", "share_of_atoms": 0.556, "formation_energy_eV_per_atom": -0.49, "structure_is_by_analogy": true}, {"formula": "SrAuIn3", "space_group": "I4mm", "share_of_atoms": 0.278, "formation_energy_eV_per_atom": -0.565, "structure_is_from": "the Materials Project"}, {"formula": "AuIn2", "space_group": "Fm-3m", "share_of_atoms": 0.167, "formation_energy_eV_per_atom": -0.312, "structure_is_from": "the Materials Project"}], "energy_above_that_mixture_meV_per_atom": 91}, "structure": {"cell": {"a": 8.138, "b": 4.633, "c": 8.369}, "sites": [["Sr", "2e", 0.25, 0, 0.3784], ["Au", "2e", 0.25, 0, 0.7542], ["In", "2a", 0, 0, 0], ["In", "2f", 0.25, 0.5, 0.0687], ["In", "4j", 0.0584, 0.5, 0.6862]], "relaxed_in": "r²SCAN", "before_relaxation": {"source": "a calculated one from the Alexandria database", "space_group": "Pmma", "cell": {"a": 8.067, "b": 4.765, "c": 8.47}, "sites": [["Sr", "2e", 0.25, 0, 0.3713], ["Au", "2e", 0.25, 0, 0.7431], ["In", "2a", 0, 0, 0], ["In", "2f", 0.25, 0.5, 0.0616], ["In", "4j", 0.0569, 0.5, 0.6843]]}}, "notes_on_the_results": {"notes": ["Another structure of this formula, one from Alexandria in space group Cmcm, lies 79 meV per atom below the crystal. That structure has a formation energy of −0.469 eV per atom and 25.5 Å³ per atom, and is listed with 12 atoms in its primitive cell. On its own mesh of k-points, that structure's gap is zero in r²SCAN.", "No moments survive from a start with parallel spins."]}, "run_times": {"relaxation_and_ground_state": ["The learned potential PET-MAD, first guess at the structure, which DFT may not use (12 atoms): 11 s on 4 vCPUs (AMD EPYC).", "r²SCAN single point, 4 runs (12 atoms): from 18 s (108 k-points, light settings) to 39 s (108 k-points, spin-polarised, light settings) on 4 vCPUs (Intel Xeon), summing to 1.7 min.", "r²SCAN relaxation, 2 runs (12 atoms): 10 s (128 k-points, 5 steps) and 17 s (270 k-points, 6 steps) on 16 vCPUs (AMD EPYC).", "r²SCAN single point with band energies (12 atoms, 160 k-points, bands at 145 k-points): 13 s on 16 vCPUs (AMD EPYC).", "r²SCAN single point with density of states (12 atoms, 72 k-points, 576-point k-mesh for the density of states): 7 s on 16 vCPUs (AMD EPYC).", "r²SCAN+SOC single point with density of states (12 atoms, 72 k-points, 576-point k-mesh for the density of states): 82 s on 16 vCPUs (Intel Xeon).", "Together these used 42 vCPU-minutes."]}}